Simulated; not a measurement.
{"formula": "Y3Ge3Si2", "space_group": "P-62m", "property": "optical response and colour of a metal", "method": {"name": "r²SCAN", "program": "dft", "known_error": "In our tests on 21 metals, its reflectance near 633 nm missed the measured one by 4 percentage points in the median, but by 19 to 28 in copper, TiN and AuAl₂, and in an earlier test by 38 in VN."}, "notes": ["The spectrum is that of independent particles, without local fields or spin–orbit coupling. The free electrons' damping isn't calculated, but taken as 0.1 eV. The transitions between bands are smeared by 0.1 eV, and their lifetimes, which would smooth peaks and dips, are left out.", "A reflectance is a flat surface's at normal incidence, and the colour is that of its mirror reflection in daylight. They and ε are means over polarisations. The film is free-standing and has that mean ε, and the sunlight is AM1.5G. The sphere is far smaller than the wavelength, and a value for a range is a mean over photon energy.", "The lowest plasmon is taken as the first energy at which ε₁ rises through zero with an ε₂ under 2, or under 5 if that zero is sharp. The strongest peak of energy loss can lie far higher. Over 8 eV ε₁ often grazes zero, so the plasmon can be many eV wide, and another zero could have counted. Its energy hasn't been tested against measurement."], "structure": {"cell": {"a": 6.812, "c": 4.151}, "sites": [["Y", "3f", 0.3553, 0, 0], ["Ge", "3g", 0.7203, 0, 0.5], ["Si", "2d", "1/3", "2/3", 0.5]], "relaxed_in": "r²SCAN", "starting_structure": "a calculated one, made by putting other elements into a structure from the Materials Project or the Crystallography Open Database and relaxing it with the learned potential PET-OMat"}, "values": {"unscreened_plasma_energy_of_free_electrons_eV": 3.56, "polarisation_of_plasmon_and_onset": "none, as they are those of the mean ε", "lowest_plasmon_eV": 15.72, "interband_onset_eV": null, "reflectance_percent": {"450 nm": 57, "550 nm": 54, "633 nm": 56, "650 nm": 57}, "permittivity_at_633_nm": {"ε1": 1.8, "ε2": 25}, "interband_ε2": {"0.5 eV": 57, "0.75 eV": 30, "1 eV": 28, "1.25 eV": 23, "1.5 eV": 27, "2 eV": 24, "3 eV": 14, "5 eV": 9.3}, "colour_CIELAB": {"L*": 79, "a*": 0, "b*": -2, "C*": 2}, "sunlight_absorbed_by_an_opaque_piece_percent": 43, "daylight_through_a_10_nm_film_percent": 18, "width_of_hyperbolic_range_eV": 0.0, "absorption_of_a_small_sphere_in_water_um2_per_um3": {"400 to 700 nm": 13, "700 to 1350 nm": 4.9}, "mean_interband_ε2_from_800_to_2500_nm": 29}, "ground_state": {"method": "r²SCAN", "program": "dft", "energy_above_hull_meV_per_atom": 10, "magnetic_order": "none"}, "notes_on_the_results": {"notes": ["The free electrons' plasma energy is 3.56 eV (3.5 across c and 3.6 along c). The mean ε₁ first rises through zero at 0.93 eV, but with an ε₂ of 31 that is too damped to count as a plasmon. The lowest zero that is sharp, or has little loss, is the plasmon at 15.72 eV.", "The mean ε₂ of the transitions between bands is already over 1 at 0.3 eV, the lowest energy that is looked at, so no onset is given. A clear window, in which it stays under 1 just above the plasmon, is looked for only where the plasmon lies under 5 eV.", "At 633 nm, by axis, ε is 3.1 + 27i across c and −0.91 + 22i along c.", "The absorption of a small sphere of it in water has no strong, clear peak between 0.5 and 5 eV, but rises to 54 μm² per μm³ by 5 eV. The sphere's plasmon needs ε₁ near −3.5 and a small ε₂.", "From 2.83 eV to 4.60 eV, ε₁ is negative for one polarisation and positive for another, and that is the widest of several such stretches. But to count as hyperbolic it has to be larger in size than ε₂ in both, and no such range is 0.05 eV wide. Within that stretch it comes nearest at 4.36 eV, where ε is −5.3 + 11i across c and 4.3 + 11i along c."]}, "run_times": {"this_property": ["r²SCAN single point with independent-particle optics (8 atoms, 539 k-points, 63 empty bands, k·p interpolation between the k-points): 22 min on 4 vCPUs (Intel Xeon 6975P-C)."]}}